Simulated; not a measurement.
{"formula": "Sr5CaAg6", "space_group": "Immm", "property": "orbital make-up of the electronic states", "method": {"name": "r²SCAN, with Löwdin's projections of the states", "program": "our DFT code", "known_error": "In our tests on 61 crystals, our DFT code and VASP agreed within 0.05 eV on a centre and 1 point on a share nine times in ten, but another choice of orbitals often changes a share by 10 to 60% of itself, and typically moves a centre by 0.1 eV, or by 0.3 for an early metal's d and 0.7 for a metal's p."}, "notes": ["Our DFT code projects the states on free atoms' orbitals, made orthogonal by Löwdin's method, and our own script averages over energy, so counts and shares are approximate.", "A shell's centre is the mean energy of the middle 80% of its filled states, over all its element's atoms, and its marks are the means around their 10% and 90% points. Its count includes its share of the bonds, so a formally empty shell has one too.", "Energies are from the Fermi level, and states are counted down to −12 eV. A shell may have gaps between its marks, so its centre is a mean and needn't be a level. Weight in a distant band can pull a mark far out, and the centre too.", "Densities of states are of both spins, and are converged to about 5%, except beside narrow peaks and in dips. Those at the Fermi level are averaged over about 0.1 eV, so beside a steep edge they take in its tail.", "The rest of the states lies in shells that aren't named, such as most elements' outer s, or in no orbital, as between the atoms. Most metals' empty p shells aren't projected on, so their neighbours' counts and shares take in part of that weight.", "The empty d shells of Sr and Ca are projected on for the shares, and not for the counts.", "The d shells of Sr and Ca are wide enough to take in part of the neighbours' states, so their weight at the Fermi level can be too high."], "structure": {"cell": {"a": 5.479, "b": 7.696, "c": 16.41}, "sites": [["Sr", "2a", 0, 0, 0], ["Sr", "4i", 0, 0, 0.3311], ["Sr", "4j", 0.5, 0, 0.1645], ["Ca", "2d", 0.5, 0, 0.5], ["Ag", "4h", 0, 0.2302, 0.5], ["Ag", "8l", 0, 0.2606, 0.1617]], "relaxed_in": "r²SCAN", "starting_structure": "a calculated one from the Alexandria database"}, "values": {"filled_shells": {"Ag 4d": {"electrons_per_atom": 9.9, "centre_eV": -4.95, "lower_mark_eV": -5.2, "upper_mark_eV": -4.7}}, "states_at_the_fermi_level_per_eV_per_atom": 0.83, "mean_states_per_eV_per_atom_in_ranges_from_the_fermi_level": {"−1.5 to 0 eV": 0.34, "−0.3 to 0 eV": 0.72, "0 to 0.3 eV": 0.81, "0 to 1.5 eV": 0.65}, "shares_at_the_fermi_level_percent": {"Sr 4d": 57, "Ca 3d": 8, "Ag 4d": 2, "the rest": 33}, "states_at_the_fermi_level_per_eV_per_atom_of_its_element": {"Sr 4d": 1.13, "Ca 3d": 0.75, "Ag 4d": 0.034}}, "ground_state": {"method": "r²SCAN", "program": "our DFT code", "energy_above_hull_meV_per_atom": 62, "magnetic_order": "none"}, "notes_on_the_results": {"notes": ["Within 1.5 eV of the Fermi level the density of states, per eV and atom and averaged over about 0.1 eV, is highest (0.83) at the Fermi level. Within 1.5 eV of the Fermi level it is lowest (0.18) at −1.40 eV."]}, "run_times": {"this_property": ["Our DFT code, r²SCAN single point with density of states, 2 runs (12 atoms, 7×7×7 k-mesh, 13×13×13 k-mesh for the density of states): 66 to 67 s each on 16 vCPUs (AMD EPYC).", "Of these, the runs added for the analysis of the shells (methods run: r²SCAN) used 18 vCPU-minutes.", "Of these, the runs added for the analysis of the Fermi level (methods run: r²SCAN) used 18 vCPU-minutes.", "A calculation may also rest on runs that weren't added for it."]}}